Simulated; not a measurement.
{"formula": "In3AlAs4", "space_group": "P-43m", "property": "a dopant's or impurity's charge states, levels and formation energy", "of": {"defect": "interstitial Mo"}, "series": ["Guests between the atoms in In3AlAs4 (P-43m)", "Mo between the atoms in different crystals"], "results": {"r²SCAN+rVV10": {"method": {"name": "r²SCAN+rVV10 supercell at one k-point, searched from several starting structures in PBEsol, corrected for its size, and set against HSE06's band edges, with the energies of the states that are stable or nearly so from a larger supercell of 96 atoms at four k-points", "program": "VASP 6.6.1 for the supercells and the alignment of the band edges, and our DFT code for the host's permittivities, gap in HSE06 and competing phases, with our own scripts for the search, the relaxations and the size correction", "known_error": "As it's run here, against 10 measured levels of interstitials (all in Si or Ge), this method was 0.08 eV off on average, or 7% of the gap (18% at worst), where guessing mid-gap is 27% off. Any that it didn't find in the gap (2) count as at its edge. That passed our mark. As it's run here, against 33 measured levels of 4d and 5d metals on a site (21 in Si or Ge), this method was 0.18 eV off on average, or 14% of the gap (35% at worst), and mostly too high, where guessing mid-gap is 26% off. Any that it didn't find in the gap (5) count as at its edge. That passed our mark. The tests of the method as it's run here weren't blind: the calculation, and our rules for which values count, were refined after results on those cases had been seen, though nothing was fitted to them. Formation energies were checked only for 8 interstitial 3d metals in Si, and were 0.43 eV (16%) from measured ones on average, and mostly too low.", "formation_energies": "They are VASP's, all lowered by 0.05 eV, which is our DFT code's difference from it on single points at a charge of +2, each with its own elements. That is because VASP's PAW files here are lighter."}, "values": {"host_band_gap_in_HSE06_eV": 1.04, "stable_charges": [3, 2, 1, 0], "further_charges_may_be_stable": true, "transition_levels": [{"charges": "+3/+2", "above_valence_band_eV": 0.18, "below_conduction_band_eV": 0.86}, {"charges": "+2/+1", "above_valence_band_eV": 0.53, "below_conduction_band_eV": 0.51}, {"charges": "+1/0", "above_valence_band_eV": null, "below_conduction_band_eV": null}], "formation_energy_with_fermi_level_at_valence_band_top_eV": {"+4": 2.72, "+3": 2.27, "+2": 2.45, "+1": 2.98, "0": null}, "formation_energy_with_fermi_level_in_mid_gap_eV": 3.49, "growth_for_these_energies": {"favours_the_defect": "most", "chemical_potentials_from_elements_at_0_K_eV": {"Mo": -0.12}, "in_equilibrium_with": ["the phases into which the crystal would decompose, in its place", "solid Mo₃Al from the Materials Project", "solid Mo₅As₄ from the Materials Project", "solid AlAs from the Materials Project"]}, "unpaired_electrons": {"+3": 3, "+2": 2, "+1": null}, "capture_of_a_carrier": {"check_of_the_relaxation_energy": {"method": "r²SCAN+rVV10 in VASP, on its own structures, corrected for each cell's size", "in_the_first_supercell_at_one_k_point_eV": 0.16, "in_96_atoms_with_four_k_points_eV": 0.16}, "charge_before": 3, "captures": "electron", "zero_phonon_line_eV": 0.86, "relaxation_energy_eV": 0.16, "mean_phonon_energy_meV": 27, "huang_rhys_factor": 6.0, "classical_barrier_to_nonradiative_capture_eV": 0.75, "emission_peak_if_radiative_eV": 0.7, "emission_width_at_300_K_eV": 0.22}}, "bader_charges": {"method": "Bader's partition of r²SCAN+rVV10's density in our DFT code, on VASP's structures and spins, in units of e. They are usually much smaller than formal charges.", "by_the_cell's_charge": {"+3": {"guest": 0.85, "nearest_neighbours": [{"element": "In", "count": 3, "mean_charge": 0.83, "in_the_perfect_crystal": 0.84}, {"element": "Al", "count": 1, "mean_charge": 2.06, "in_the_perfect_crystal": 2.08}, {"element": "As", "count": 6, "mean_charge": -1.1, "in_the_perfect_crystal": -1.15}]}, "+2": {"guest": 0.53, "nearest_neighbours": [{"element": "In", "count": 3, "mean_charge": 0.82, "in_the_perfect_crystal": 0.84}, {"element": "Al", "count": 1, "mean_charge": 2.09, "in_the_perfect_crystal": 2.08}, {"element": "As", "count": 6, "mean_charge": -1.12, "in_the_perfect_crystal": -1.15}]}, "+1": {"guest": 0.46, "nearest_neighbours": [{"element": "In", "count": 4, "mean_charge": 0.8, "in_the_perfect_crystal": 0.84}, {"element": "Al", "count": 2, "mean_charge": 2.06, "in_the_perfect_crystal": 2.08}, {"element": "As", "count": 4, "mean_charge": -1.18, "in_the_perfect_crystal": -1.15}]}}}, "second_code": {"method": "Our DFT code repeated the stable states in r²SCAN+rVV10 as single points on VASP's structures and spins, with its own PAW files and its own energies of the elements. It then searched each for a lower electronic state, with the spin free and the atoms held. The structures, the band edges, any change in a larger supercell and any hydrogen-like estimate are taken from the first calculation, so those aren't checked.", "levels_above_valence_band": {"(+3/+2)": {"VASP_eV": 0.18, "dft_eV": 0.18, "difference_as_percent_of_the_gap": 0.5}, "(+2/+1)": {"VASP_eV": 0.53, "dft_eV": 0.53, "difference_as_percent_of_the_gap": -0.3}}, "formation_energy_from_the_elements_in_mid_gap": {"VASP_eV": 3.42, "dft_eV": 3.36, "difference_as_percent": -1.6}, "search_by_charge": {"+3": "It found no state more than 0.05 eV lower.", "+2": "It found no state more than 0.05 eV lower.", "+1": "It found no state more than 0.05 eV lower."}}}, "HSE06": {"method": {"name": "HSE06 supercell at one k-point, with the atoms relaxed from where r²SCAN+rVV10 left them after a search in PBEsol, and corrected for its size, with r²SCAN+rVV10's changes of energy in a larger supercell of 96 atoms at four k-points", "program": "Our DFT code, after the semilocal runs in VASP 6.6.1, with our own scripts for the search, the relaxations and the size correction", "known_error": "As it's run here, against 9 measured levels of interstitials (all in Si or Ge), this method was 0.13 eV off on average, or 12% of the gap (28% at worst), where guessing mid-gap is 26% off. Any that it didn't find in the gap (2) count as at its edge. That missed our pass mark, since it lacked over a fifth of the levels. It gave no value for 1 more. As it's run here, against 33 measured levels of 4d and 5d metals on a site (21 in Si or Ge), this method was 0.12 eV off on average, or 10% of the gap (32% at worst), and mostly too high, where guessing mid-gap is 26% off. Any that it didn't find in the gap (6) count as at its edge. That passed our mark. The tests of the method as it's run here weren't blind: the calculation, and our rules for which values count, were refined after results on those cases had been seen, though nothing was fitted to them."}, "values": {"host_band_gap_eV": 1.04, "stable_charges": [3, 2, 1, 0], "further_charges_may_be_stable": true, "transition_levels": [{"charges": "+3/+2", "above_valence_band_eV": 0.14, "below_conduction_band_eV": 0.9}, {"charges": "+2/+1", "above_valence_band_eV": 0.46, "below_conduction_band_eV": 0.58}, {"charges": "+1/0", "above_valence_band_eV": null, "below_conduction_band_eV": null}]}}, "DD-RSH-CAM": {"method": {"name": "DD-RSH-CAM supercell at one k-point, with the atoms relaxed from where r²SCAN+rVV10 left them after a search in PBEsol, and corrected for its size, with r²SCAN+rVV10's changes of energy in a larger supercell of 96 atoms at four k-points", "program": "Our DFT code, after the semilocal runs in VASP 6.6.1, with our own scripts for the search, the relaxations and the size correction", "known_error": "As it's run here, against 9 measured levels of interstitials (all in Si or Ge), this method was 0.23 eV off on average, or 20% of the gap (54% at worst), and mostly too high, where guessing mid-gap is 26% off. Any that it didn't find in the gap (2) count as at its edge. That missed our pass mark, since it lacked over a fifth of the levels. It gave no value for 1 more. As it's run here, against 31 measured levels of 4d and 5d metals on a site (21 in Si or Ge), this method was 0.17 eV off on average, or 13% of the gap (32% at worst), and mostly too high, where guessing mid-gap is 25% off. Any that it didn't find in the gap (6) count as at its edge. That passed our mark. It gave no value for 2 more. The tests of the method as it's run here weren't blind: the calculation, and our rules for which values count, were refined after results on those cases had been seen, though nothing was fitted to them."}, "values": {"host_band_gap_eV": 1.15, "stable_charges": [3, 2, 1, 0], "further_charges_may_be_stable": true, "transition_levels": [{"charges": "+3/+2", "above_valence_band_eV": 0.25, "below_conduction_band_eV": 0.91}, {"charges": "+2/+1", "above_valence_band_eV": 0.37, "below_conduction_band_eV": 0.78}, {"charges": "+1/0", "above_valence_band_eV": null, "below_conduction_band_eV": null}], "capture_of_a_carrier": {"check_of_the_relaxation_energy": {"method": "r²SCAN+rVV10 in VASP, on its own structures, corrected for each cell's size", "in_the_first_supercell_at_one_k_point_eV": 0.16, "in_96_atoms_with_four_k_points_eV": 0.16}, "charge_before": 3, "captures": "electron", "zero_phonon_line_eV": 0.91, "relaxation_energy_eV": 0.15, "mean_phonon_energy_meV": 27, "huang_rhys_factor": 5.8, "classical_barrier_to_nonradiative_capture_eV": 0.92, "emission_peak_if_radiative_eV": 0.75, "emission_width_at_300_K_eV": 0.22}}}}, "agreement": "The functionals r²SCAN+rVV10, HSE06 and DD-RSH-CAM agree that this defect can turn positive (a donor level), and that it is stable at a charge of +3, +2, +1 and 0. A level counts here however deep it is, and needn't dope the crystal. Further charges may be stable in each. Of the levels that can be compared, (+2/+1) differs most: r²SCAN+rVV10, HSE06 and DD-RSH-CAM put it 51%, 44% and 32% of the way up their gaps, and differ by 19% of the gap. Levels that aren't settled in r²SCAN+rVV10, HSE06 and DD-RSH-CAM are left out of this comparison, and may differ more. These results aren't independent: the hybrids start from r²SCAN+rVV10's structures and spins, or from each other's, and try no other charge, and r²SCAN+rVV10 takes HSE06's band edges.", "formation_energy_from_the_elements_in_mid_gap": {"about": "The guest comes from its element at 0 K, and any atom that it replaces returns to its own, so no compound limits their chemical potentials. The Fermi level is in the middle of HSE06's gap, and each method has its own lowest charge there. The elements have r²SCAN's structures and magnetic orders in each method, but for weak moments and moves worth under 0.05 eV, and any change that r²SCAN found in a larger supercell is added in each. Unless it's noted otherwise, the r²SCAN and rev-vdW-DF2 values are VASP's, shifted by our DFT code's difference from it on single points in r²SCAN. The HSE06 value comes from the same code and supercells as its levels, with no dispersion forces. The rev-vdW-DF2 value comes from single points in VASP on r²SCAN's structures and spins, at each charge within 0.5 eV of the lowest in r²SCAN. HSE06's and rev-vdW-DF2's formation energies haven't been checked against measurements.", "r²SCAN+rVV10": {"program": "VASP, shifted towards our DFT code", "charge": 2, "energy_eV": 3.36}, "HSE06": {"no_value": "It isn't settled in this method."}, "rev-vdW-DF2": {"program": "VASP, shifted towards our DFT code", "charge": 2, "energy_eV": 3.5}, "agreement": {"on_the_sign": "they agree", "spread_eV": 0.14, "spread_as_percent_of_the_mean_size": 4}}, "explaining_quantities": {"about": "These are for the first supercell, and the charges that came out stable, except those whose energy is only an estimate. Each functional relaxes from the last one's structure, and stops once it's predicted to gain under 8 meV more (16 in r²SCAN, after its first step), so distances may be a few hundredths of an Å off its own minimum, or still the last one's. One k-point can split bonds that should be equal, by as much as 6% for a soft centre in a narrow gap, and so a splitting of that size doesn't show a real distortion. A guest's move off its site may be false too. Orbitals are Kohn–Sham ones at the supercell's one k-point, which misses the band edges, and count from that functional's own valence-band top with no correction for the cell's charge, so they aren't transition levels. The nearest atoms needn't all be bonded.", "host_band_edges_on_r²SCAN+rVV10's_structure_with_the_mean_potentials_aligned": {"r²SCAN+rVV10": {"valence_band_top_eV": 0.0, "conduction_band_bottom_eV": 0.74}, "HSE06": {"valence_band_top_eV": -0.17, "conduction_band_bottom_eV": 0.87}}, "host_static_permittivity_in_r²SCAN_principal_values": [13.6, 13.6, 13.6], "r²SCAN+rVV10": {"moments_and_shares": "within VASP's atomic spheres", "by_charge": {"+3": {"nearest_atoms_Å": {"Al": [2.76], "As": [2.8, 2.82, 2.82, 2.92, 2.92, 2.94], "In": [2.92, 2.93, 2.94]}, "largest_move_of_a_host_atom_Å": 0.35, "the_cell's_moment_μB": 3, "moment_on_the_guest_μB": 2.4, "highest_filled_orbital": {"eV": -0.5, "percent_on_the_guest": 18}, "lowest_empty_orbital": {"eV": 0.79, "percent_on_the_guest": 77}}, "+2": {"nearest_atoms_Å": {"Al": [2.61], "As": [2.81, 2.84, 2.9, 2.93, 2.94, 2.95], "In": [2.87, 2.93, 2.93]}, "largest_move_of_a_host_atom_Å": 0.34, "the_cell's_moment_μB": 2, "moment_on_the_guest_μB": 1.58, "highest_filled_orbital": {"eV": 0.32, "percent_on_the_guest": 74}, "lowest_empty_orbital": {"eV": 1.07, "percent_on_the_guest": 70}}, "+1": {"is_settled": false, "nearest_atoms_Å": {"As": [2.66, 2.66, 2.66, 2.67], "Al": [3.0, 3.03], "In": [3.04, 3.04, 3.07, 3.08]}, "largest_move_of_a_host_atom_Å": 0.15, "the_cell's_moment_μB": 5, "moment_on_the_guest_μB": 3.15, "highest_filled_orbital": {"eV": 0.44, "percent_on_the_guest": 56}, "lowest_empty_orbital": {"eV": 1.57, "percent_on_the_guest": 47}}}}, "HSE06": {"moments_and_shares": "Hirshfeld's and Voronoi's, in our DFT code", "by_charge": {"+3": {"no_atom_moved_in_this_functional": true, "nearest_atoms_Å": {"Al": [2.76], "As": [2.8, 2.82, 2.82, 2.92, 2.92, 2.94], "In": [2.92, 2.93, 2.94]}, "largest_move_of_a_host_atom_Å": 0.35, "the_cell's_moment_μB": 3, "moment_on_the_guest_μB": 2.44, "highest_filled_orbital": {"eV": -0.59, "percent_on_the_guest": 5}, "lowest_empty_orbital": {"eV": 1.21, "percent_on_the_guest": 37}}, "+2": {"no_atom_moved_in_this_functional": true, "nearest_atoms_Å": {"Al": [2.61], "As": [2.81, 2.84, 2.9, 2.93, 2.94, 2.95], "In": [2.87, 2.93, 2.93]}, "largest_move_of_a_host_atom_Å": 0.34, "the_cell's_moment_μB": 2, "moment_on_the_guest_μB": 1.6, "highest_filled_orbital": {"eV": 0.06, "percent_on_the_guest": 52}, "lowest_empty_orbital": {"eV": 1.58, "percent_on_the_guest": 45}}, "+1": {"no_atom_moved_in_this_functional": true, "nearest_atoms_Å": {"As": [2.66, 2.66, 2.66, 2.67], "Al": [3.0, 3.03], "In": [3.04, 3.04, 3.07, 3.08]}, "largest_move_of_a_host_atom_Å": 0.15, "the_cell's_moment_μB": 5, "moment_on_the_guest_μB": 3.2, "highest_filled_orbital": {"eV": 0.33, "percent_on_the_guest": 35}, "lowest_empty_orbital": {"eV": 2.0, "percent_on_the_guest": 21}}}}, "DD-RSH-CAM": {"moments_and_shares": "Hirshfeld's and Voronoi's, in our DFT code", "by_charge": {"+3": {"nearest_atoms_Å": {"Al": [2.78], "As": [2.79, 2.81, 2.81, 2.91, 2.91, 2.93], "In": [2.93, 2.95, 2.95]}, "largest_move_of_a_host_atom_Å": 0.36, "the_cell's_moment_μB": 3, "moment_on_the_guest_μB": 2.52, "highest_filled_orbital": {"eV": -0.57, "percent_on_the_guest": 0}, "lowest_empty_orbital": {"eV": 1.3, "percent_on_the_guest": 36}}, "+2": {"nearest_atoms_Å": {"Al": [2.61], "As": [2.81, 2.83, 2.89, 2.9, 2.93, 2.94], "In": [2.89, 2.93, 2.94]}, "largest_move_of_a_host_atom_Å": 0.34, "the_cell's_moment_μB": 2, "moment_on_the_guest_μB": 1.65, "highest_filled_orbital": {"eV": 0.05, "percent_on_the_guest": 51}, "lowest_empty_orbital": {"eV": 1.7, "percent_on_the_guest": 42}}, "+1": {"no_atom_moved_in_this_functional": true, "nearest_atoms_Å": {"As": [2.66, 2.66, 2.66, 2.67], "Al": [3.0, 3.03], "In": [3.04, 3.04, 3.07, 3.08]}, "largest_move_of_a_host_atom_Å": 0.15, "the_cell's_moment_μB": 5, "moment_on_the_guest_μB": 3.28, "highest_filled_orbital": {"eV": 0.24, "percent_on_the_guest": 32}, "lowest_empty_orbital": {"eV": 2.08, "percent_on_the_guest": 18}}}}}, "structure": {"host": {"relaxed_in": "r²SCAN+rVV10", "relaxed_by": "our DFT code", "cell": {"a": 5.973}, "sites": [["In", "3c", 0, 0.5, 0.5], ["Al", "1a", 0, 0, 0], ["As", "4e", 0.2392, 0.2392, 0.2392]], "starting_structure": "an ordered model of a disordered alloy, made by putting other elements into a structure from the Materials Project or the Crystallography Open Database and relaxing it with the learned potential PET-OMat"}, "defect_in_r²SCAN+rVV10": {"supercell_vectors_Å": [[-5.973, -5.973, 5.973], [-5.973, 5.973, 5.973], [-5.973, 0.0, -11.945]], "the_16_nearest_atoms_from_the_guest_by_charge_Å": {"+3": [["Al", 1.57, -1.6, -1.61], ["As", 2.8, -0.07, -0.04], ["As", -0.02, -0.07, -2.82], ["As", 0.04, -2.82, -0.05], ["As", 0.03, 2.92, -0.04], ["In", -1.69, -1.67, 1.7], ["As", 0.08, -0.05, 2.92], ["In", 1.69, 1.71, 1.69], ["In", -1.73, 1.69, -1.67], ["As", -2.94, -0.06, -0.04], ["In", 1.44, 1.45, -4.45], ["As", 2.78, 2.94, -2.78], ["In", 1.5, -4.43, 1.52], ["In", 4.42, -1.53, 1.52], ["Al", 1.43, 4.49, -1.43], ["Al", -4.45, -1.5, -1.48]], "+2": [["Al", 1.46, -1.56, -1.5], ["As", 2.81, -0.03, -0.01], ["As", -0.04, -0.04, -2.84], ["In", -1.64, -1.69, 1.64], ["As", 0.02, 2.9, -0.03], ["In", 1.67, 1.69, 1.7], ["In", -1.73, 1.67, -1.67], ["As", 0.02, -2.93, -0.03], ["As", 0.06, -0.04, 2.94], ["As", -2.95, -0.04, -0.03], ["In", 1.44, 1.46, -4.44], ["Al", 1.42, 4.46, -1.41], ["In", 4.4, -1.52, 1.52], ["Al", -4.45, -1.48, -1.45], ["In", 4.46, 1.47, -1.45], ["Al", 1.47, -1.48, 4.46]], "+1, not settled": [["As", 1.62, -1.5, 1.47], ["As", -1.65, 1.48, 1.47], ["As", 1.62, 1.47, -1.52], ["As", -1.63, -1.49, -1.5], ["Al", 3.0, 0.01, 0.0], ["Al", -3.03, 0.01, -0.04], ["In", 0.0, 0.0, 3.04], ["In", -0.01, 3.04, -0.02], ["In", -0.01, -3.07, -0.02], ["In", -0.02, 0.0, -3.08], ["As", 4.41, 1.43, 1.43], ["As", 4.43, -1.42, -1.42], ["As", -4.45, -1.42, 1.38], ["As", -4.43, 1.43, -1.47], ["As", 1.56, 1.44, 4.53], ["As", 1.55, 4.54, 1.42]]}}}, "notes": {"on all the methods": ["Charges from +6 to −4 were calculated, in a supercell of 48 atoms whose images lie 10.3 Å apart. There, at one mean-value k-point, away from Γ, VASP relaxed 149 defect structures with PBEsol, and then, with r²SCAN+rVV10, the best at each charge that the defect held. A relaxation stops, often at its first step in the second functional, once it is predicted to gain under 4 meV more in the first or 8 meV in the second (16 after its first step), and that gain is counted. One that runs out of steps may have up to 50 meV left. The size correction (after Kumagai and Oba) uses a static permittivity of 13.6. Of the structures in PBEsol, 60 began from random places, at charges of +4, +3, +2, +1 and 0. Where PBEsol left other forms near the best there, the lowest few were relaxed in r²SCAN+rVV10 too. Last, 14 in PBEsol began from the best structure of a nearby charge. That stage found no clearly lower state that is counted.", "Only its likeliest places and some random ones were calculated, so a lower one may have been missed.", "A guest that takes a host atom's site, and leaves that atom between the others, can count as this defect too, but the search often misses such forms. The values aren't compared with those of the two as separate defects, which may cost less.", "Only the nearest neighbours are listed, so longer bonds may be left out.", "Every value leaves out spin–orbit coupling, which in r²SCAN+rVV10 narrows the host's gap by 0.10 eV (14%).", "The host was relaxed with its symmetry kept. On a coarser k-mesh that both codes took, VASP's gap with the supercell's PAW files differs from our DFT code's in HSE06 by −0.013 eV (−1.3%), and in DD-RSH-CAM by −0.074 eV (−6.4%). The conduction-band bottom is set by our DFT code's gap, so depths below it from VASP's cells would change by as much against VASP's own.", "DD-RSH-CAM's share of exact exchange comes from the electronic permittivity in r²SCAN, and wasn't made self-consistent. Fitted to the screening in the random-phase approximation on r²SCAN's bands, its inverse range is 1.17 Å⁻¹.", "The search can still miss a lower structure. In 91 settled defects of a random sample, twelve further random starting structures at each charge that they held lowered the least energy at some Fermi level by over 0.1 eV in 11, in r²SCAN's first supercell. The median of those falls was 0.4 eV (17% of the gap), and the largest 1.9 eV. Counting unstable charges too, 27 of 424 states fell by over 0.1 eV. This record's values include no such further random structures.", "To scale any error here, 0.1 eV is 9.6% of this crystal's gap in HSE06. The tests and other runs of ours that the methods' notes cite mostly used earlier builds of the programs."], "on r²SCAN+rVV10": ["Aligned by the mean electrostatic potential, HSE06's valence-band top lies 0.17 eV below r²SCAN+rVV10's, and its conduction-band bottom 0.13 eV above r²SCAN+rVV10's, whose gap is 0.74 eV with the supercell's settings. Unless it is said below, a deep level stays put while those edges move, so its depth changes by that edge's shift.", "With r²SCAN+rVV10, VASP also relaxed the states that are stable or nearly so in a larger supercell, of 96 atoms whose images lie 14.6 Å apart, and corrected them likewise. That changed their energies by +0.06 eV at +3, +0.06 eV at +2, −0.03 eV at +1 and −0.07 eV at 0. In that cell they and the perfect crystal were last relaxed with four k-points in place of one, which by itself changed their energies by up to 0.07 eV. The results include those changes, while the structures and the relaxation that follows a capture are the first cell's. Any other charge takes the change of the nearest one that was repeated. Counting from the valence-band top, the first cell alone gave (+3/+2) at 0.18 eV; (+2/+1) at 0.61 eV; (+1/0) not settled.", "The level (+1/0) isn't given: a further electron may well be held like the one before it, but this method can't show how deeply. It isn't known whether the defect can turn negative.", "At a charge of +3, with three unpaired electrons and 93% of the atoms' spin on one Mo, it has 1 Al at 2.76 Å, 6 As at 2.80 to 2.94 Å and 3 In at 2.93 Å. At a charge of +2, with two unpaired electrons and 90% of the atoms' spin on one Mo, it has 1 Al at 2.61 Å, 6 As at 2.81 to 2.95 Å and 3 In at 2.87 to 2.93 Å. At a charge of +1, with five unpaired electrons and 84% of the atoms' spin on one Mo, it has 4 As at 2.66 Å, 2 Al at 3.01 Å and 4 In at 3.04 to 3.08 Å.", "These energies put the crystal 8 meV per atom above its competing phases of other formulas, which is within the functional's error, so it is taken as level with them, which narrows the chemical potentials' range or fixes them. From its element at 0 K, whatever else that would form, it costs 0.13 eV less.", "At a charge of +3 the defect can capture an electron from the conduction-band bottom, which frees 0.86 eV. The atoms then move, by 2.4 amu^½ Å in mass-weighted distance, and give 0.16 eV to phonons, so the emission peaks at 0.70 eV. Of that relaxation, 0.02 eV is the correction for the cell's size, mostly for the ions' polarisation beyond it. The motion and its forces are only those within the cell. By the forces that set off that motion, the phonons' mean energy is 27 meV, and so the Huang–Rhys factor is 6.0. That makes the band 0.15 eV wide at half its height in the cold, and 0.22 eV at 300 K. The two states' parabolas cross 0.75 eV up, which is the classical barrier to capture without light. Any error in HSE06's gap passes into these energies. Stiff modes rule the phonons' mean energy, so the Huang–Rhys factor is a lower bound. This isn't the light of a transition within Mo's own d or f shells, which wasn't calculated. In our tests of an earlier version of this method in GaN, emission peaks were 0.15 to 0.9 eV too low, or 4 to 26% of its gap.", "Where Mo has a partly filled d or f shell, its levels are less sure, since r²SCAN misplaces such a shell. The spin isn't settled, since in the first supercell, with one unpaired electron the charge of +1 lies only about 0.07 eV higher than with five. That near the valence-band top, and at so high a charge, (+3/+2) may not lie in the gap at all, given the error of the correction for the cell's size.", "These further numbers aren't settled. By r²SCAN+rVV10's own states, at +6, +5, +4, +3, +2, +1, 0, −1, −2, −3 and −4, (+1/0) lies 0.15 eV inside the conduction band.", "These numbers aren't settled, and are only for information. With the Fermi level at the valence-band top, the formation energy came out at 4.01 eV or less at a charge of 0. A bound isn't a run's energy, but that of the next charge with a weakly bound carrier added.", "With the Fermi level at the valence-band top, the formation energy is 4.51 eV at a charge of +6, 3.47 eV at +5, 6.05 eV at −1, 7.73 eV at −2, 10.00 eV at −3 and 12.42 eV at −4. By these runs those charges are never stable, and in a larger cell the defect may not keep them.", "The size correction reaches 2.5 eV in the first supercell, so the energy at a charge of +4 and +3 is less sure.", "The chemical potentials rest on energies at 0 K in r²SCAN+rVV10, by our DFT code, of the elements, the host and any competing phases, each relaxed within its symmetry and searched for lower magnetic states in small cells. Those phases were picked from lists of known and predicted crystals by earlier calculations and learned potentials' estimates, so one may have been missed. Unmeasured cells that seem to be only the host with a little of the guest weren't counted."], "on HSE06": ["Our DFT code then relaxed the perfect cell and 14 of the defect's structures in HSE06, on the same lattice but without dispersion forces. The perfect cell's atoms hardly moved. The valence-band top and the gap of 1.04 eV are HSE06's by our DFT code for the crystal's own cell, whose atoms were relaxed likewise, but on a k-mesh and with its symmetry kept. That hardly changed the gap.", "At each structure's end our DFT code searched for a lower electronic state, with the net spin free. The atoms were held in that search, so it can miss a state that is lower only once they have moved. For the states that count it found none more than 0.03 eV lower.", "With r²SCAN+rVV10, VASP also relaxed the states that are stable or nearly so in a larger supercell, of 96 atoms whose images lie 14.6 Å apart, and corrected them likewise. That changed their energies by +0.06 eV at +3, +0.06 eV at +2, −0.03 eV at +1 and −0.07 eV at 0. In that cell they and the perfect crystal were last relaxed with four k-points in place of one, which by itself changed their energies by up to 0.07 eV. HSE06 wasn't run in that cell, and its energies at those charges are given the same changes. Any other charge takes the change of the nearest one that was repeated.", "As the Fermi level rises through the gap, the defect's charge goes from +3 to +2, then +1, then 0. (+3/+2) lies 0.14 eV above the valence-band top and 0.90 eV below the conduction-band bottom. (+2/+1) lies 0.46 eV above the valence-band top and 0.58 eV below the conduction-band bottom. (+1/0) isn't settled: at a charge of 0, a further electron may well be held like the one before it, but this method can't show by how much. It isn't known whether the defect can turn negative.", "Counting from the valence-band top, the study from r²SCAN+rVV10's energies, in the same gap, has (+3/+2) at 0.18 eV; (+2/+1) at 0.53 eV; (+1/0) not settled.", "At a charge of +3, with three unpaired electrons and 81% of the atoms' spin on one Mo, it has 1 Al at 2.76 Å, 6 As at 2.80 to 2.94 Å and 3 In at 2.93 Å. At a charge of +2, with two unpaired electrons and 80% of the atoms' spin on one Mo, it has 1 Al at 2.61 Å, 6 As at 2.81 to 2.95 Å and 3 In at 2.87 to 2.93 Å. At a charge of +1, with five unpaired electrons and 64% of the atoms' spin on one Mo, it has 4 As at 2.66 Å, 2 Al at 3.01 Å and 4 In at 3.04 to 3.08 Å.", "The defect's own relaxation in HSE06 gained 0.02 eV at +6, 0.01 eV at +5, 0.01 eV at +4, 0.00 eV at +3, 0.00 eV at +2, 0.00 eV at +1, 0.01 eV at 0, 0.02 eV at −1, 0.01 eV at −2, 0.02 eV at −3 and 0.05 eV at −4.", "Where Mo has a partly filled d or f shell, its levels are less sure, since its starting structures and spins come from semilocal functionals, and a hybrid too can misplace such a shell. That near the valence-band top, and at so high a charge, (+3/+2) may not lie in the gap at all, given the error of the correction for the cell's size.", "These further numbers aren't settled. By HSE06's own states, at +6, +5, +4, +3, +2, +1, 0, −1, −2, −3 and −4, (+1/0) lies 0.32 eV inside the conduction band."], "on DD-RSH-CAM": ["Our DFT code then relaxed the perfect cell and 14 of the defect's structures in DD-RSH-CAM, on the same lattice but without dispersion forces. The perfect cell's atoms hardly moved. The valence-band top and the gap of 1.15 eV are DD-RSH-CAM's by our DFT code for the crystal's own cell, whose atoms were relaxed likewise, but on a k-mesh and with its symmetry kept. That hardly changed the gap. DD-RSH-CAM's share of exact exchange falls from 100% at short range to 9% at long range, which is the inverse of the crystal's electronic permittivity, and is half way between at 0.4 Å.", "At each structure's end our DFT code searched for a lower electronic state, with the net spin free. The atoms were held in that search, so it can miss a state that is lower only once they have moved. For the states that count it found none more than 0.03 eV lower.", "With r²SCAN+rVV10, VASP also relaxed the states that are stable or nearly so in a larger supercell, of 96 atoms whose images lie 14.6 Å apart, and corrected them likewise. That changed their energies by +0.06 eV at +3, +0.06 eV at +2, −0.03 eV at +1 and −0.07 eV at 0. In that cell they and the perfect crystal were last relaxed with four k-points in place of one, which by itself changed their energies by up to 0.07 eV. DD-RSH-CAM wasn't run in that cell, and its energies at those charges are given the same changes. Any other charge takes the change of the nearest one that was repeated.", "As the Fermi level rises through the gap, the defect's charge goes from +3 to +2, then +1, then 0. (+3/+2) lies 0.25 eV above the valence-band top and 0.91 eV below the conduction-band bottom. (+2/+1) lies 0.37 eV above the valence-band top and 0.78 eV below the conduction-band bottom. (+1/0) isn't settled: at a charge of 0, a further electron may well be held like the one before it, but this method can't show by how much. It isn't known whether the defect can turn negative.", "Counting from the valence-band top, the study from r²SCAN+rVV10's energies, in HSE06's gap of 1.0 eV, has (+3/+2) at 0.18 eV; (+2/+1) at 0.53 eV; (+1/0) not settled. That puts (+3/+2) 0.86 eV and (+2/+1) 0.51 eV below HSE06's conduction-band bottom.", "At a charge of +3, with three unpaired electrons and 84% of the atoms' spin on one Mo, it has 1 Al at 2.78 Å, 6 As at 2.79 to 2.93 Å and 3 In at 2.94 Å. At a charge of +2, with two unpaired electrons and 82% of the atoms' spin on one Mo, it has 1 Al at 2.61 Å, 6 As at 2.81 to 2.94 Å and 3 In at 2.89 to 2.94 Å. At a charge of +1, with five unpaired electrons and 66% of the atoms' spin on one Mo, it has 4 As at 2.66 Å, 2 Al at 3.01 Å and 4 In at 3.04 to 3.08 Å.", "The defect's own relaxation in DD-RSH-CAM gained 0.02 eV at +6, 0.01 eV at +5, 0.01 eV at +4, 0.01 eV at +3, 0.01 eV at +2, 0.00 eV at +1, 0.01 eV at 0, 0.02 eV at −1, 0.01 eV at −2, 0.02 eV at −3 and 0.02 eV at −4.", "At a charge of +3 the defect can capture an electron from the conduction-band bottom, which frees 0.91 eV. The atoms then move, by 2.4 amu^½ Å in mass-weighted distance, and give 0.15 eV to phonons, so the emission peaks at 0.75 eV. By the forces that set off that motion, the phonons' mean energy is 27 meV, and so the Huang–Rhys factor is 5.8. That makes the band 0.15 eV wide at half its height in the cold, and 0.22 eV at 300 K. The two states' parabolas cross 0.92 eV up, which is the classical barrier to capture without light. Any error in DD-RSH-CAM's gap passes into these energies. Stiff modes rule the phonons' mean energy, so the Huang–Rhys factor is a lower bound. This isn't the light of a transition within Mo's own d or f shells, which wasn't calculated. This hybrid's light, as it's calculated here, wasn't checked against measurement.", "Where Mo has a partly filled d or f shell, its levels are less sure, since its starting structures and spins come from semilocal functionals, and a hybrid too can misplace such a shell. That near the valence-band top, and at so high a charge, (+3/+2) may not lie in the gap at all, given the error of the correction for the cell's size.", "These further numbers aren't settled. By DD-RSH-CAM's own states, at +6, +5, +4, +3, +2, +1, 0, −1, −2, −3 and −4, (+1/0) lies 0.45 eV inside the conduction band.", "The charge +2 is stable by only 0.06 eV, which is within this method's error, so it may not be stable at all."]}, "run_times": ["HSE06 single point, with a search for lower states, in our DFT code (48 atoms): 138 s on 8 vCPUs (AMD EPYC).", "HSE06 relaxation, with a search for lower states, in our DFT code, 15 runs (48 to 49 atoms): 60 to 1,240 s each on 8 vCPUs (AMD EPYC, Intel Xeon).", "HSE06 band edges of the host in our DFT code (8 atoms): 7 s on 16 vCPUs (AMD EPYC).", "HSE06 relaxation of the host's own cell in our DFT code (8 atoms): 22 s on 8 vCPUs (Intel Xeon).", "HSE06 band edges of the host in our DFT code (8 atoms): 18 s on 8 vCPUs (AMD EPYC).", "DD-RSH-CAM single point, with a search for lower states, in our DFT code, 2 runs (48 to 49 atoms): 179 to 580 s each on 8 vCPUs (AMD EPYC).", "DD-RSH-CAM relaxation, with a search for lower states, in our DFT code, 15 runs (48 to 49 atoms): 82 to 2,463 s each on 8 vCPUs (AMD EPYC, Intel Xeon).", "DD-RSH-CAM band edges of the host in our DFT code (8 atoms): 8 s on 16 vCPUs (AMD EPYC).", "DD-RSH-CAM relaxation of the host's own cell in our DFT code (8 atoms): 57 s on 8 vCPUs (Intel Xeon).", "DD-RSH-CAM band edges of the host in our DFT code (8 atoms): 63 s on 8 vCPUs (Intel Xeon).", "HSE06 single point of a reference in our DFT code (1 atoms): 11 s on 8 vCPUs (AMD EPYC).", "r²SCAN+rVV10 single point, with a search for lower states, in our DFT code, 4 runs (48 to 49 atoms): 68 to 129 s each on 8 vCPUs (AMD EPYC, Intel Xeon).", "r²SCAN+rVV10 single point of a reference in our DFT code (1 atoms): 4 s on 8 vCPUs (AMD EPYC)."]}